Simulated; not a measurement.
{"formula": "AgGeTaO5", "space_group": "C2/c", "property": "surface energy and band edges", "of": {"face": "(0 0 1)", "termination": "half a plane of AgGeO, with O at 0.93 Å beneath it as cut"}, "method": {"name": "r²SCAN on a slab, with HSE06 for the band edges that are marked so", "program": "dft", "known_error": "In our tests on ten faces, ionisation energies were on average 0.4 eV off in HSE06 and 0.8 in r²SCAN, and up to 1.1 and 1.7 too low (MgO), and seven faces' affinities 0.3 and 0.4 eV off on average, and up to 0.9 and 1.2; the surface energy is untested."}, "notes": ["The band edges are the crystal's own, and leave out the face's states in the gap.", "The cut leaves half of one plane on each side, and a face that ends in a whole plane can have very different values.", "The cut breaks 12.9 Ag–O (2.39 to 2.74 Å), 6.4 Ge–O (1.75 Å) and 3.2 Ta–O (1.95 Å) bonds per nm², for the two new faces together.", "The slab is bare and stoichiometric. A learned potential (PET-OMat) chose its cut and starting positions, from which r²SCAN relaxed it, with its middle held. A reconstruction may have been missed.", "The values leave out spin–orbit coupling.", "The remaining notes are on the crystal's structure and ground state.", "r²SCAN puts Cu's and Ag's filled d levels too high, so such a compound's gap is typically 0.8 to 1.5 eV too narrow, and can close."], "caution": "Some of these results are doubtful; see the notes after them.", "structure": {"cell": {"a": 6.909, "b": 9.01, "c": 7.466, "beta": 115.14}, "sites": [["Ag", "4e", 0, 0.3285, 0.25], ["Ge", "4e", 0, 0.6841, 0.25], ["Ta", "4a", 0, 0, 0], ["O", "4e", 0, 0.0629, 0.25], ["O", "8f", 0.0953, 0.2036, 0.6129], ["O", "8f", 0.199, 0.4345, 0.9091]], "relaxed_in": "r²SCAN", "starting_structure": "a calculated one from the Open Quantum Materials Database", "slab": {"atoms": 96, "thickness_A": 20.3, "surface_cell": {"a": 6.91, "b": 9.01, "gamma": 90.0}}}, "values": {"surface_energy_J_per_m2": 1.2, "ionisation_energy_eV": 7.21, "electron_affinity_eV": 4.51, "ionisation_energy_hse06_eV": 8.15, "electron_affinity_hse06_eV": 4.19, "gap_at_face_eV": 2.45, "filled_surface_states_above_valence_top_eV": 0.25, "tensile_surface_stress_averaged_over_directions_N_per_m": 0.0, "outer_atoms_move_out_from_slab_middle_A": {"Ag": 0.27, "Ge": -0.48, "O": 0.87}}, "ground_state": {"method": "r²SCAN", "program": "dft", "energy_above_hull_meV_per_atom": 9, "magnetic_order": "none"}, "notes_on_the_results": {"notes": ["Relaxing forms new Ge–O bonds of 1.69 Å in place of severed ones.", "It moves O atoms by up to 3.2 Å, so the values are of a face that has rearranged, and may no longer end as it was cut.", "The surface stress isn't converged with thickness: a thinner slab gives 0.5 N/m."]}, "run_times": {"this_property": ["The learned potential PET-OMat, first guess at the structure, which DFT may not use (16 atoms): 11 s on 4 vCPUs (AMD EPYC).", "The learned potential PET-OMat, screening and relaxations of candidate slabs, 3 runs (at most 128 atoms): from 3.6 min (1 face) to 19 min (15 faces) on 16 vCPUs (AMD EPYC), summing to 28 min.", "r²SCAN relaxation in a fixed cell, 8 runs (cell with vacuum): from 26 s (48 atoms, 9 k-points, 8 steps) to 3.6 min (96 atoms, 20 k-points, 5 steps) on 16 vCPUs (AMD EPYC), summing to 10 min.", "r²SCAN single point, 16 runs: from 8 s (32 atoms, 30 k-points) to 5.6 min (128 atoms, 35 k-points, cell with vacuum) on 16 vCPUs (AMD EPYC), summing to 19 min.", "r²SCAN single point, 3 runs: from 14 s (16 atoms, 60 k-points) to 21 s (32 atoms, 36 k-points) on 4 vCPUs (AMD EPYC), summing to 50 s.", "r²SCAN single point with band energies, 3 runs (cell with vacuum): from 53 s to 2.1 min (both of those: 64 atoms, 12 k-points, bands at 29 k-points) on 16 vCPUs, summing to 4.8 min.", "r²SCAN single point with band energies, 2 runs (16 atoms, 45 k-points, bands at 1 k-point): 9 to 11 s each on 4 vCPUs (AMD EPYC).", "HSE06 single point with band energies (16 atoms, 45 k-points, bands at 2 k-points): 15 s on 16 vCPUs (AMD EPYC).", "HSE06 single point, 2 runs (cell with vacuum): 67 s (48 atoms, 6 k-points) and 78 s (64 atoms, 4 k-points) on 16 vCPUs (AMD EPYC).", "Together these used 17 vCPU-hours.", "These runs were for 5 cuts of its faces together."]}}